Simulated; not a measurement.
{"formula": "ZrTi3Cu2", "space_group": "P4mm", "property": "surface energy and work function", "of": {"face": "(0 0 1)", "terminations": ["Ti, with Ti at 1.81 Å and Cu at 3.46 Å beneath it as cut", "Cu, with Zr at 1.99 Å beneath it as cut"]}, "method": {"name": "r²SCAN on a slab", "program": "dft", "known_error": "In our r²SCAN tests, work functions were 0.2 eV too low on average and up to 0.7 (37 faces of 16 crystals), and five elements' mean surface energies within 21% of measurement; compounds' are untested."}, "notes": ["The surface stress is rough: in our test on one face of a metal, it went from 0.8 to 1.9 N/m with the mesh and the thickness.", "The cut breaks 44.1 Ti–Cu (2.63 Å) and 11.0 Zr–Ti (3.54 Å) bonds per nm², for the two new faces together.", "The slab's two sides differ, so its energy and stress are their means, and any pair of numbers is in the order of the terminations.", "The slab is bare and stoichiometric. A learned potential (PET-OMat) chose its cut and starting positions, from which r²SCAN relaxed it, with its middle held. A reconstruction may have been missed, and no other thickness was tried."], "structure": {"cell": {"a": 3.01, "c": 10.715}, "sites": [["Zr", "1a", 0, 0, 0], ["Ti", "1a", 0, 0, 0.3302], ["Ti", "1b", 0.5, 0.5, 0.4993], ["Ti", "1b", 0.5, 0.5, 0.805], ["Cu", "1a", 0, 0, 0.6527], ["Cu", "1b", 0.5, 0.5, 0.1859]], "relaxed_in": "r²SCAN", "starting_structure": "a calculated one from the Open Quantum Materials Database", "slab": {"atoms": 6, "thickness_A": 10.7, "surface_cell": {"a": 3.01, "b": 3.01, "gamma": 90.0}}}, "values": {"mean_surface_energy_J_per_m2": 1.95, "work_function_eV": [3.55, 3.95], "mean_tensile_surface_stress_averaged_over_directions_N_per_m": 0.9, "outer_atoms_move_out_from_slab_middle_A": [{"Ti": -0.1}, {"Cu": -0.2}]}, "ground_state": {"method": "r²SCAN", "program": "dft", "energy_above_hull_meV_per_atom": 16, "magnetic_order": "none"}, "notes_on_the_results": {"notes": ["Another cut of this face gives 1.79 J/m², as the mean of its two sides."]}, "run_times": {"this_property": ["The learned potential PET-OMat, first guess at the structure, which DFT may not use (6 atoms): 9 s on 4 vCPUs (AMD EPYC).", "The learned potential PET-OMat, screening and relaxations of candidate slabs, 3 runs (at most 112 atoms): from 51 s (1 face) to 3.4 min (14 faces) on 16 vCPUs (AMD EPYC), summing to 5.1 min.", "r²SCAN relaxation in a fixed cell, 2 runs (6 atoms, 144 k-points, cell with vacuum): 25 s (4 steps) and 43 s (5 steps) on 4 vCPUs (Intel Xeon).", "r²SCAN relaxation in a fixed cell, 4 runs (cell with vacuum): from 2.2 min to 7.4 min (both of those: 60 atoms, 24 k-points, 6 steps) on 16 vCPUs, summing to 16 min.", "r²SCAN single point, 5 runs (6 atoms): from 22 s (324 k-points, cell with vacuum) to 2.6 min (2,376 k-points) on 4 vCPUs (Intel Xeon), summing to 6.0 min.", "r²SCAN single point, 6 runs: from 27 s (12 atoms, 1,242 k-points) to 3.6 min (60 atoms, 54 k-points, cell with vacuum) on 16 vCPUs, summing to 8.8 min.", "Together these used 8.5 vCPU-hours.", "These runs were for 6 cuts of its faces together."]}}